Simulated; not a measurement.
{"formula": "Sr2Nb2O7", "space_group": "C2/m", "property": "Seebeck coefficient against doping and temperature", "of": {"carriers": "holes"}, "method": {"name": "Boltzmann equation at a constant relaxation time, on r²SCAN's bands with spin–orbit coupling", "program": "The DFT code and BoltzTraP2 26.3.1", "known_error": "In our only tests with gaps over 1 eV in r²SCAN, on three oxides and TiCoSb, whose gaps reach 2.2 eV, it fell short of all 14 measured coefficients, typically by a third."}, "notes": ["BoltzTraP2 interpolated the bands from 239 k-points that symmetry leaves distinct, and misses further points near the edges by about 1 meV.", "Each mass is that of one parabolic band with as many holes and the same conductivity or Seebeck coefficient.", "The values without an axis are for grains of all orientations side by side. In so low a symmetry the axes are the conductivity's principal ones, which are found anew at each doping and temperature.", "While one sign of carrier conducts, the coefficient depends on how the relaxation time changes with energy, and not on its length. The second set of values has scattering in proportion to the density of states, which in doped crystals missed measurements by more, nearly always falling short, and sometimes had the wrong sign.", "Doping only moves the Fermi level in the static crystal's bands, which is crude at 10²¹ per cm³. Phonon drag and polarons are left out, and whether the crystal can be so doped or so heated isn't calculated.", "The remaining notes are on the crystal's structure and ground state.", "In a wide-gap oxide of Ti, V, Nb, Ta, Mo or W, the gap in r²SCAN is typically 0 to 15% below the measured edge of absorption, by our tests."], "caution": "Some of these results are doubtful; see the notes after them.", "values": {"net_doping_per_cm3": [1e+18, 1e+19, 1e+20, 1e+21], "seebeck_coefficient_microvolt_per_K": {"300 K": [620, 423, 234, 104], "600 K": [753, 555, 360, 185], "900 K": [825, 627, 429, 240]}, "seebeck_coefficient_with_scattering_by_density_of_states_microvolt_per_K": {"300 K": [545, 348, 160, 6], "600 K": [655, 457, 261, 80], "900 K": [728, 529, 332, 142]}, "seebeck_coefficient_by_axis_microvolt_per_K": {"best conducting": {"300 K": [612, 415, 226, 87], "600 K": [730, 532, 336, 158], "900 K": [797, 599, 402, 212]}, "second": {"300 K": [639, 442, 255, 132], "600 K": [789, 591, 396, 219], "900 K": [854, 656, 458, 266]}, "third": {"300 K": [621, 424, 236, 109], "600 K": [760, 562, 367, 193], "900 K": [836, 638, 441, 252]}}, "conductivity_over_relaxation_time_1e18_per_ohm_m_s": {"300 K": [0.011, 0.11, 1.1, 7.7], "600 K": [0.0065, 0.065, 0.64, 5.3], "900 K": [0.0042, 0.042, 0.42, 3.8]}, "conductivity_over_relaxation_time_by_axis_1e18_per_ohm_m_s": {"best conducting": {"300 K": [0.019, 0.19, 1.8, 12], "600 K": [0.0099, 0.099, 0.96, 7.4], "900 K": [0.0057, 0.056, 0.56, 4.8]}, "second": {"300 K": [0.0073, 0.073, 0.72, 6.4], "600 K": [0.0055, 0.055, 0.55, 5.0], "900 K": [0.0042, 0.042, 0.42, 4.0]}, "third": {"300 K": [0.0068, 0.067, 0.65, 4.8], "600 K": [0.0041, 0.041, 0.4, 3.4], "900 K": [0.0028, 0.028, 0.28, 2.5]}}, "fermi_level_below_the_valence_band_top_eV": {"300 K": [-0.12, -0.06, 0.0, 0.1], "600 K": [-0.32, -0.2, -0.08, 0.05], "900 K": [-0.56, -0.38, -0.21, -0.02]}, "conductivity_mass_in_electron_masses": {"300 K": [2.6, 2.6, 2.7, 3.7], "600 K": [4.3, 4.3, 4.4, 5.4], "900 K": [6.7, 6.7, 6.8, 7.5]}, "seebeck_mass_in_electron_masses": {"300 K": [2.7, 2.7, 2.8, 3.8], "600 K": [3.7, 3.7, 3.8, 4.2], "900 K": [4.3, 4.3, 4.4, 4.5]}, "highest_power_factor_over_relaxation_time_1e10_W_per_m_K2_s": {"300 K": 8.3, "600 K": 18, "900 K": 22}, "doping_at_that_power_factor_per_cm3": {"300 K": 1e+21, "600 K": 1e+21, "900 K": 1e+21}, "seebeck_coefficient_at_that_power_factor_microvolt_per_K": {"300 K": 104, "600 K": 185, "900 K": 240}, "gap_of_these_bands_eV": 4.53}, "structure": {"cell": {"a": 6.992, "b": 10.256, "c": 5.599, "beta": 102.14}, "sites": [["Sr", "4g", 0, 0.3119, 0], ["Nb", "4i", 0.2475, 0, 0.3981], ["O", "2c", 0, 0, 0.5], ["O", "4i", 0.4282, 0, 0.7006], ["O", "8j", 0.2292, 0.1498, 0.2164]], "relaxed_in": "r²SCAN", "starting_structure": "a calculated one from the Alexandria database"}, "ground_state": {"method": "r²SCAN", "program": "dft", "energy_above_hull_meV_per_atom": 75, "magnetic_order": "none"}, "notes_on_the_results": {"notes": ["The bands have a gap of 4.53 eV, against a gap of 4.54 eV without spin–orbit coupling.", "Within 0.3 eV of their top, the valence bands have maxima at the zone-boundary point k = (0, 1, 0) (one valley), at the zone-boundary point k = (0, 1, 0.5) (one valley, 0.12 eV lower), at the zone-boundary point k = (0, 0, 0.5) (one valley, 0.12 eV lower), at a point near k = (0.31, 0, 0.17) (2 valleys, 0.19 eV lower) and further off at other points. Here k is in the reciprocal axes of the conventional cell. Valleys with a barrier of under 15 meV between them count as one.", "The highest power factor is sought among the dopings of 10¹⁷ to 10²¹ per cm³ that give the coefficient the carriers' own sign, and leave the Fermi level within 0.5 eV of the gap. At 300, 600 and 900 K it is still rising at one of those limits.", "The remaining notes are on the crystal's structure and ground state.", "The crystal lies 75 meV per atom above another structure of this formula, a measured one (COD 2106522) in space group Cmc2_1."]}, "run_times": {"this_property": ["r²SCAN+SOC single point with band energies, 2 runs (11 atoms, 48 k-points): 12 s (bands at 67 k-points) and 35 s (bands at 212 k-points) on 16 vCPUs (Intel Xeon).", "BoltzTraP2, band interpolation and Boltzmann transport (11 atoms, 13 bands, 239 irreducible k-points): 6 s on 4 vCPUs (AMD EPYC).", "BoltzTraP2, band interpolation and search for valleys (11 atoms, 13 bands, 239 irreducible k-points): 3 s on 4 vCPUs (AMD EPYC).", "Together these used 13 vCPU-minutes."]}}